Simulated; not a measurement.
{"film": "amorphous In–Ga–Zn oxide (In:Ga:Zn = 1:2:1)", "defect": "one H in an oxygen vacancy", "method": "Plane-wave PAW DFT in VASP 6.6.1, with the potentials In_d, Ga_d_GW, Zn, O and H, at 450 eV, in a periodic amorphous cell of about 72 metal atoms, made self-consistent at the one k-point (¼, ¼, ¼). Each run begins with a rough one in PBEsol, which in a charged cell gives a BRMIX warning, as it starts from neutral atoms. Every run is a single point at a structure that r²SCAN relaxed in our DFT code, in a cell that a learned potential had quenched. A defect's structure is a minimum from a search about one site. It needn't be the lowest there, nor its charge the stable one. The cell has one defect for about 100 O, and a uniform background cancels any charge. Its O are matched to the perfect film's by the least movement, which also names any vacant site, and a distance from the defect is from the nearest of that site and its H. r²SCAN and LAK are meta-GGAs, and HSE06 is a screened hybrid. A shift is a core electron's binding energy, as XPS sees it, less its element's mean in the perfect cell. An initial-state shift has no hole, and is that of the depth of r²SCAN's 1s level, for the metals too. A shift with the hole comes from the cost in total energy of taking an electron from one atom's O 1s, In 3d, Ga 2p or Zn 2p shell and out of the cell, while the valence electrons relax, without spin, and the atoms and the other core electrons are held. That cost less the 1s level's depth is set against its mean over eight O, or two atoms of that metal, drawn at random from the perfect cell, and the difference is added to the initial-state shift. A defect's cell is aligned with the perfect one on the levels of the half of the atoms that lie furthest from the defect. The atoms described are any hydroxyl's O, the nearest metal to any H on metal and, where electrons are trapped, the nearby metal or pair of metals whose spheres gain most s electrons in r²SCAN. Beside an H, those must also match the metals that hold the electrons in our DFT code. If that leaves no O or no metal, the most changed one is added, which is that within 4 Å whose 1s level the defect moves most, up or down. In, Ga and Zn count as bonded to O within 2.65, 2.35 and 2.5 Å, and to H within 2.45, 2.2 and 2.25, and H to O within 1.3.", "film's_making": "The film is modelled by 8 cubic, periodic and stoichiometric cells of 171 atoms, with no surface and no hydrogen of their own. A learned potential cooled each from a melt, at 10 K/ps from 1,900 to 700 K, at no pressure. r²SCAN relaxed the cells to zero pressure, though a cube keeps a shear stress of about 1 GPa, and aged them: it put a vacancy (neutral, and +2) or a proton at each O, or a hydride beside each metal atom, relaxed, undid that and relaxed again, and kept any form that was over 0.04 eV lower with no O–O or metal–metal bond. A wider search can still find lower ones. A sputtered or ALD film isn't made so, and its structure may differ.", "known_errors": "An initial-state shift can have the wrong sign beside a defect: in our first 450 or so defects, r²SCAN's hole added 0.4 to 1.0 eV at a hydroxyl, and took 0.3 to 1.0 eV from a metal with trapped electrons, 0.2 ± 0.1 from a hydride's metal and 0.1 ± 0.2 from an O beside a vacancy. Beside a charged defect that was alone, with no free carriers, the shifts would be roughly 0.2 eV higher for each positive charge and lower for each negative one, which can be 100% of them, and that isn't added. The few drawn atoms leave the zero of the shifts with a hole unsure by about 0.04 eV, or 8% of a shift of 0.5 eV. In five defects' cells, a cutoff of 600 eV or four k-points moved r²SCAN's shifts by at most 0.01 eV, or 2% of their mean size. Between gases, such shifts were within about 5% of those of PySCF with all electrons, though each metal had only two or three gases. No larger cell was tried, and no second code has repeated a film.", "lab_check": "Against hydroxyls' measured O 1s shifts in eight crystalline hydroxides and oxyhydroxides, r²SCAN's were 14% (0.16 eV) off on average, mostly too small, which passes our bar of 25%. LAK's and HSE06's were 12% off. In amorphous InGaZnO₄, ZnGa₂O₄ and ZnAl₂O₄, seven separations of O 1s from a metal's line, less the same in that metal's own oxide, were 92% (0.23 eV) off in r²SCAN, which misses that bar, though the sources themselves scatter by 0.1 to 0.3 eV. The shifts of metal–metal bonds in GaSe and InSe had the right sign and were 33% too small, but are too few for a test. No shift at a vacancy or a hydride was checked.", "series": "XPS shifts: single H atoms in oxygen vacancies in amorphous In–Ga–Zn oxide (In:Ga:Zn = 1:2:1)", "cell": {"name": "cell 4, site 139", "atoms_with_no_defect": "In18 Ga36 Zn18 O99", "side_Å": 12.97, "film's_density_g/cm³": 5.66}, "charge": "−1", "hydrogen_is": "H on metal", "metals_about_the_vacant_site_in_the_perfect_film": "Ga3", "atoms_within_4_Å_of_the_defect_or_described_below,_by_their_numbers_in_this_cell,_xyz_in_Å": "the vacant site: -0.50 -1.80 0.45; H 170: 0.00 0.00 0.00; Ga 29: 0.47 0.49 1.40; In 10: -0.67 -2.48 -1.01; Zn 69: -0.50 -3.15 1.56; O 164: -1.89 0.49 1.57; O 124: -1.82 -2.16 2.60; In 12: -2.95 -1.25 1.05; O 146: 2.17 1.13 0.84; Ga 30: -0.46 0.97 -2.38; O 129: -0.65 -0.86 -2.52; O 110: -2.96 -1.87 -1.01; O 76: -1.53 2.05 -1.38; O 152: 1.34 1.33 -2.38; Zn 57: -2.51 1.71 0.17; O 102: 1.08 -0.51 2.83; O 134: -0.14 1.89 2.67; O 114: 1.07 -3.88 2.54; O 123: -1.89 -4.45 -1.13; O 95: 0.53 -3.64 -2.41; O 78: -1.33 -4.99 2.03; Ga 45: 2.30 2.93 0.52; Zn 71: 2.77 0.11 -2.64; O 94: 1.07 3.66 -0.68; Zn 58: -2.52 -5.17 0.63; Ga 18: 2.63 -3.95 1.51; O 125: 2.48 -4.32 -0.29", "about_this_form": ["Its H is bonded as at charge +1, and metals nearby trap the two further electrons. Except in Ga-rich films with no In, such forms nearly always lie over their site's form at +1 in HSE06, even with the Fermi level at the conduction edge."], "atoms": [{"line": "O 1s of atom 164", "is": "the most changed O within 4 Å", "neighbours_(and_how_many_O_each_metal_has)": "Ga at 1.84 Å (5 O), Zn at 1.96 Å (4 O), In at 2.10 Å (5 O)", "from_the_defect_Å": 2.51, "in_the_perfect_film": "Ga at 1.91 Å (5 O), Ga at 1.94 Å (4 O), Zn at 2.04 Å (4 O), In at 2.14 Å (6 O)", "moved_from_there_Å": 0.13, "initial-state_shift_in_r²SCAN_eV": -0.13, "of_which_the_change_from_the_perfect_film_eV": -0.84, "shift_with_the_hole_eV": {"r²SCAN": -0.17, "LAK": -0.2, "HSE06": -0.18}}, {"line": "Ga 2p of atom 29", "is": "the nearest metal to an H on metal", "neighbours": "O at 1.86, 1.90 and 1.98 Å; H at 1.55 Å; nearest metal Zn at 2.86 Å", "from_the_defect_Å": 1.55, "in_the_perfect_film": "O at 1.82, 1.83, 1.91 and 1.94 Å; nearest metal Zn at 3.16 Å", "moved_from_there_Å": 0.8, "initial-state_shift_in_r²SCAN_eV": 0.01, "of_which_the_change_from_the_perfect_film_eV": -0.31, "shift_with_the_hole_eV": {"r²SCAN": -0.14, "LAK": -0.14, "HSE06": -0.18}}, {"line": "In 3d of atom 10", "is": "a metal with a share of the trapped electrons", "neighbours": "O at 2.18, 2.22, 2.32 and 2.38 Å; nearest metal Zn at 2.67 Å", "from_the_defect_Å": 1.62, "in_the_perfect_film": "O at 2.06, 2.11, 2.14, 2.19, 2.22 and 2.42 Å; nearest metal Ga at 3.12 Å", "moved_from_there_Å": 0.62, "s_electrons_gained_in_r²SCAN": 0.19, "initial-state_shift_in_r²SCAN_eV": 0.21, "of_which_the_change_from_the_perfect_film_eV": 0.3, "shift_with_the_hole_eV": {"r²SCAN": -0.3, "LAK": -0.31, "HSE06": -0.35}}, {"line": "Zn 2p of atom 69", "is": "a metal with a share of the trapped electrons", "neighbours": "O at 1.95, 1.99 and 2.07 Å; nearest metal In at 2.67 Å", "from_the_defect_Å": 1.75, "in_the_perfect_film": "O at 1.93, 1.95, 1.96 and 2.00 Å; nearest metal Zn at 2.93 Å", "moved_from_there_Å": 0.24, "s_electrons_gained_in_r²SCAN": 0.05, "initial-state_shift_in_r²SCAN_eV": 0.61, "of_which_the_change_from_the_perfect_film_eV": 0.27, "shift_with_the_hole_eV": {"r²SCAN": -0.03, "LAK": -0.06, "HSE06": -0.06}}], "other_atoms_within_4_Å": {"columns": "the atom (and its neighbours), its distance from the defect in Å, its initial-state shift in r²SCAN, and the change in that from the perfect film, in eV", "rows": ["O 124 (InGaZn) 2.55 -0.12 0.03", "In 12 (5 O, was 6 O) 2.58 -0.09 -0.20", "O 146 (Ga2Zn, was Ga3) 2.59 -0.19 -0.33", "Ga 30 (4 O, was 5 O) 2.62 -0.42 -0.12", "O 129 (InGa2) 2.74 0.06 0.04", "O 110 (In3Ga) 2.86 0.21 -0.26", "O 76 (GaZn2) 2.91 -0.54 0.01", "O 152 (Ga2Zn) 3.04 0.19 0.35", "Zn 57 (4 O) 3.05 -0.37 -0.45", "O 102 (Ga2Zn) 3.08 -0.26 -0.35", "O 134 (Ga3Zn, was Ga2Zn) 3.27 0.19 0.74", "O 114 (Ga2Zn2) 3.35 0.40 -0.18", "O 123 (In3Zn) 3.38 -0.10 -0.36", "O 95 (In2Zn2) 3.56 -0.11 -0.15", "O 78 (Zn4) 3.66 -0.18 -0.31", "Ga 45 (4 O) 3.76 0.20 -0.04", "Zn 71 (4 O) 3.83 0.44 0.28", "O 94 (Ga3) 3.87 0.54 0.28", "Zn 58 (4 O) 3.94 0.24 -0.17", "Ga 18 (4 O) 3.95 0.28 0.03", "O 125 (Ga2Zn) 3.98 0.16 -0.04"]}, "initial-state_shifts_in_r²SCAN_of_the_cell's_98_O": {"mean_change_from_the_perfect_film_of_the_15_within_4_Å_eV": -0.09, "greatest_eV": {"here": 0.76, "at_the_same_sites_in_the_perfect_film": 0.71}, "number_over_+0.8_eV": {"here": 0, "at_the_same_sites_in_the_perfect_film": 0}}, "rough_addition_to_the_shifts_beside_the_defect_if_it_were_alone,_with_no_background_or_free_carriers,_as_a_point_charge_in_the_film's_calculated_static_permittivity_eV": -0.21, "mean_seconds_for_one_hole_on_16_vCPUs,_with_the_last_two_starting_from_r²SCAN's_orbitals": {"the start in PBEsol": 324, "r²SCAN": 509, "LAK": 668, "HSE06": 3130}, "run_times": ["r²SCAN ground state, with core levels and field gradients, in VASP, 2 runs (171 atoms): 549 to 1,137 s each on 16 vCPUs (AMD EPYC, Intel Xeon).", "single points with a core hole in r²SCAN, then LAK, then HSE06, in VASP, 4 runs (171 atoms): 3,751 to 5,357 s each on 16 vCPUs (AMD EPYC, Intel Xeon).", "LAK ground state, with core levels and field gradients, in VASP (171 atoms): 871 s on 16 vCPUs (Intel Xeon).", "HSE06 ground state, with core levels and field gradients, in VASP (171 atoms): 3,331 s on 16 vCPUs (Intel Xeon)."]}